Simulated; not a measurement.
{"formula": "CaPd2Pt", "space_group": "R-3m", "property": "relaxed structure and formation energy", "method": {"name": "r²SCAN", "program": "our DFT code", "known_error": "On alloys and other crystals with few anions or none in our tests, it missed measured formation enthalpies by 0.05 eV per atom and volumes by 1.5% on average. Its competing phases and elements may have used any of our builds. Put on one zero, their energies agreed within 0.13 meV per atom in nine of ten, but about one magnetic run in fifty ended in another state."}, "notes": ["A learned potential took the relaxation's first steps, and DFT finished it. No distortion of lower symmetry was looked for, except any that an order of spins or orbitals brings, so the crystal may be unstable against one.", "The values with spin–orbit coupling rest on a further run, with no atom moved. All the others leave it out. In our tests on six compounds, our DFT code and VASP differed by 0.01 eV per atom on average in the coupling's effect on the formation energy.", "The hull is built from a list of measured and predicted phases of these elements, in the same method. Most of those were relaxed by a learned potential and then loosely by DFT, which in a few left the potential's cell as it was.", "In our tests the cohesive energies of 22 transition metals missed by 0.4 eV per atom on average, and a compound carries its elements' errors in proportion.", "The states at the Fermi level are averaged over about 0.1 eV.", "A label such as Ca1 counts that element's sites, in the structure's order.", "The formation energy is relative to fcc Ca, fcc Pd (ferromagnetic in r²SCAN, unlike the real metal; the moments lower that metal by about 10 meV per Pd atom) and fcc Pt.", "Our list of phases has no other structure of this formula, so none was compared."], "values": {"formation_energy_eV_per_atom": -0.625, "energy_above_hull_meV_per_atom": 57, "cohesive_energy_eV_per_atom": 4.62, "band_gap_eV": 0.0, "states_at_fermi_level_per_eV_per_atom": 0.71, "unenhanced_sommerfeld_coefficient_mJ_per_K2_per_mol_of_atoms": 1.68, "density_g_per_cm3": 10.17, "volume_Å3_per_atom": 18.29, "magnetic_order": "none", "formation_energy_with_spin_orbit_eV_per_atom": -0.612, "band_gap_with_spin_orbit_eV": 0.0, "states_at_fermi_level_with_spin_orbit_per_eV_per_atom": 0.7, "dimensions_of_bonding": 3, "is_polar": false, "nearest_neighbours_Å": {"Pd–Pd": 2.66, "Pd–Pt": 2.68, "Ca–Pd": 3.06, "Ca–Pt": 3.09}, "neighbours": {"Ca1": "6 Pt at 3.09 Å, 12 Pd at 3.48 Å and 2 Ca at 3.71 Å", "Ca2": "9 Pd (6 at 3.06 and 3 at 3.26 Å), 3 Pt at 3.17 Å and 4 Ca (3 at 3.39 and 1 at 3.71 Å)", "Pd": "4 Pd (2 at 2.66 and 2 at 2.70 Å), 3 Pt (2 at 2.68 and 1 at 2.74 Å) and 5 Ca (2 at 3.06, 1 at 3.26 and 2 at 3.48 Å) [icosahedron]", "Pt1": "6 Pd at 2.68 Å and 6 Ca at 3.17 Å [icosahedron]", "Pt2": "6 Pd (3 at 2.68 and 3 at 2.74 Å), 3 Ca at 3.09 Å and 3 Pt at 3.09 Å"}, "lowest_mixture_of_other_formulas": [{"formula": "Ca3Pd8Pt", "space_group": "R-3m", "share_of_atoms": 0.667, "formation_energy_eV_per_atom": -0.614, "structure_is_from": "OQMD"}, {"formula": "Ca3Pd2Pt7", "space_group": "R-3m", "share_of_atoms": 0.333, "formation_energy_eV_per_atom": -0.821, "structure_is_from": "OQMD"}], "energy_above_that_mixture_meV_per_atom": 57}, "structure": {"cell": {"a": 5.36, "c": 26.46}, "sites": [["Ca", "3a", 0, 0, 0], ["Ca", "6c", 0, 0, 0.1403], ["Pd", "18h", 0.1656, 0.8344, 0.2491], ["Pt", "3b", 0, 0, 0.5], ["Pt", "6c", 0, 0, 0.3323]], "relaxed_in": "r²SCAN", "before_relaxation": {"source": "a calculated one from the Open Quantum Materials Database", "space_group": "R-3m", "cell": {"a": 5.394, "c": 26.643}, "sites": [["Ca", "3a", 0, 0, 0], ["Ca", "6c", 0, 0, 0.1407], ["Pd", "18h", 0.1656, 0.8344, 0.249], ["Pt", "3b", 0, 0, 0.5], ["Pt", "6c", 0, 0, 0.3324]]}}, "notes_on_the_results": {"notes": ["No lower state came from starting with parallel or opposed spins."]}, "run_times": {"relaxation_and_ground_state": ["The learned potential PET-MAD, first guess at the structure, which DFT may not use (12 atoms): 12 s on 4 vCPUs (AMD EPYC).", "Our DFT code, r²SCAN single point, 9 runs (12 atoms): from 18 s (200 k-points, light settings) to 56 s (196 k-points, spin-polarised, light settings) on 4 vCPUs (Intel Xeon), summing to 4.9 min.", "Our DFT code, r²SCAN single point, 3 runs (24 atoms, spin-polarised, light settings): from 44 s (98 k-points) to 53 s (100 k-points) on 16 vCPUs (Intel Xeon), summing to 2.4 min.", "Our DFT code, r²SCAN relaxation (12 atoms, 196 k-points, 5 steps): 12 s on 16 vCPUs (Intel Xeon).", "Our DFT code, r²SCAN single point with band energies (12 atoms, 242 k-points, bands at 98 k-points): 16 s on 16 vCPUs (Intel Xeon).", "Our DFT code, r²SCAN single point with density of states (12 atoms, 108 k-points, 864-point k-mesh for the density of states): 14 s on 16 vCPUs (Intel Xeon).", "Our DFT code, r²SCAN+SOC single point with density of states (12 atoms, 108 k-points, 864-point k-mesh for the density of states): 46 s on 16 vCPUs (Intel Xeon).", "Together these used 82 vCPU-minutes."]}}